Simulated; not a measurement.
{"formula": "LaSi2P6", "space_group": "Cmc2_1", "property": "surface energy and band edges", "of": {"face": "(1 3 0)", "termination": "P (out of LaSiP2), with P at 0.56 Å, 3 P at 0.90 Å, LaSiP (out of LaSiP2) at 1.14 Å and LaSiP at 1.52 Å beneath it as cut"}, "method": {"name": "r²SCAN on a slab, with HSE06 for the band edges that are marked so", "program": "dft", "known_error": "In our tests on ten faces, ionisation energies were on average 0.4 eV off in HSE06 and 0.8 in r²SCAN, and up to 1.1 and 1.7 too low (MgO), and seven faces' affinities 0.3 and 0.4 eV off on average, and up to 0.9 and 1.2; the surface energy is untested."}, "notes": ["The band edges are the crystal's own, and leave out the face's states in the gap.", "The cut isn't flat, but goes round some atoms.", "The cut breaks 11.0 La–P (3.14 to 3.32 Å) and 3.7 Si–P (2.25 to 2.28 Å) bonds per nm², for the two new faces together.", "The slab is bare and stoichiometric. A learned potential (PET-OMat) chose its cut and starting positions, from which r²SCAN relaxed it, with its middle held. A reconstruction may have been missed."], "structure": {"cell": {"a": 10.183, "b": 28.373, "c": 10.474}, "sites": [["La", "4a", 0, 0.0413, 0], ["La", "4a", 0, 0.234, 0.4611], ["La", "4a", 0, 0.31, 0.9804], ["La", "4a", 0, 0.4187, 0.575], ["Si", "8b", 0.1608, 0.0807, 0.3981], ["Si", "8b", 0.1707, 0.4336, 0.2164], ["Si", "8b", 0.1712, 0.1785, 0.1899], ["Si", "8b", 0.1772, 0.1649, 0.8569], ["P", "4a", 0, 0.0429, 0.2981], ["P", "4a", 0, 0.0774, 0.7182], ["P", "4a", 0, 0.1554, 0.7239], ["P", "4a", 0, 0.2267, 0.1732], ["P", "4a", 0, 0.3173, 0.6979], ["P", "4a", 0, 0.3455, 0.3666], ["P", "4a", 0, 0.4257, 0.9362], ["P", "4a", 0, 0.4683, 0.113], ["P", "8b", 0.1537, 0.0478, 0.5964], ["P", "8b", 0.1553, 0.3547, 0.223], ["P", "8b", 0.1604, 0.458, 0.8238], ["P", "8b", 0.1653, 0.2669, 0.6898], ["P", "8b", 0.1995, 0.4707, 0.4014], ["P", "8b", 0.2035, 0.156, 0.3953], ["P", "8b", 0.2053, 0.1233, 0.0386], ["P", "8b", 0.2063, 0.2415, 0.8851]], "relaxed_in": "r²SCAN", "starting_structure": "a calculated one from the Materials Project", "slab": {"atoms": 216, "thickness_A": 20.8, "surface_cell": {"a": 10.47, "b": 20.85, "gamma": 90.0}}}, "values": {"surface_energy_J_per_m2": 0.87, "ionisation_energy_eV": 5.04, "electron_affinity_eV": 3.96, "ionisation_energy_hse06_eV": 5.27, "electron_affinity_hse06_eV": 3.81, "gap_at_face_eV": 0.69, "filled_surface_states_above_valence_top_eV": 0.27, "empty_surface_states_below_conduction_bottom_eV": 0.13, "tensile_surface_stress_averaged_over_directions_N_per_m": 0.4, "outer_atoms_move_out_from_slab_middle_A": {"P": 0.41}}, "ground_state": {"method": "r²SCAN", "program": "dft", "energy_above_hull_meV_per_atom": 0, "magnetic_order": "none"}, "notes_on_the_results": {"notes": ["Relaxing forms new Si–P bonds of 2.31 Å in place of severed ones.", "Another cut of this face gives 0.84 J/m², as the mean of its two sides.", "The remaining notes are on the crystal's structure and ground state.", "At its size, the gap in r²SCAN is typically 20 to 40% too narrow, by our tests, and can be under half the real one."]}, "run_times": {"this_property": ["The learned potential PET-OMat, first guess at the structure, which DFT may not use (72 atoms): 11 s on 4 vCPUs (Intel Xeon).", "The learned potential PET-OMat, screening and relaxations of candidate slabs, 7 runs: from 7 s (at most 128 atoms) to 5.8 min (at most 200 atoms, 1 face) on 16 vCPUs, summing to 18 min.", "r²SCAN relaxation in a fixed cell, 2 runs (4 k-points, cell with vacuum): 41 s (72 atoms, 6 steps) and 4.5 min (144 atoms, 9 steps) on 16 vCPUs.", "r²SCAN single point (72 atoms, 9 k-points, cell with vacuum): 70 s on 4 vCPUs (Intel Xeon 6975P-C).", "r²SCAN single point (72 atoms, 3×3×3 k-mesh): 4 s on one H100 GPU.", "r²SCAN single point, 3 runs: from 51 s (72 atoms, 24 k-points) to 3.8 min (72 atoms, 180 k-points) on 16 vCPUs (AMD EPYC), summing to 6.1 min.", "r²SCAN relaxation in a fixed cell, 8 runs (cell with vacuum): from 2.2 min (144 atoms, 2 k-points, 9 steps) to 7.5 min (216 atoms, 6 k-points, 7 steps) on 16 vCPUs (AMD EPYC), summing to 34 min.", "r²SCAN relaxation in a fixed cell, 2 runs (216 atoms, cell with vacuum): 5.0 min (8 k-points, 6 steps) and 10 min (12 k-points, 9 steps) on 32 vCPUs (AMD EPYC).", "r²SCAN single point, 25 runs: from 15 s (72 atoms, 4 k-points, cell with vacuum) to 6.0 min (144 atoms, 18 k-points, cell with vacuum) on 16 vCPUs (AMD EPYC), summing to 55 min.", "r²SCAN single point, 5 runs (216 atoms, cell with vacuum): from 5.2 min to 11 min (both of those: 18 k-points) on 32 vCPUs, summing to 40 min.", "r²SCAN single point with band energies, 5 runs: from 14 s (72 atoms, 6 k-points, bands at 1 k-point) to 10 min (216 atoms, 6 k-points, bands at 14 k-points, cell with vacuum) on 16 vCPUs (AMD EPYC), summing to 21 min.", "r²SCAN single point with band energies (216 atoms, 24 k-points, bands at 14 k-points, cell with vacuum): 13 min on 32 vCPUs (AMD EPYC).", "HSE06 single point with band energies (72 atoms, 6 k-points, bands at 3 k-points): 90 s on 32 vCPUs (AMD EPYC).", "HSE06 single point, 5 runs (cell with vacuum): from 96 s (72 atoms, 4 k-points) to 15 min (144 atoms, 4 k-points) on 16 vCPUs (AMD EPYC), summing to 44 min.", "Together these used 86 vCPU-hours and 4 s of an H100.", "These runs were for 7 cuts of its faces together."]}}